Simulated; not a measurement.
{"formula": "VNi5In", "space_group": "P4/mmm", "property": "relaxed structure and formation energy", "method": {"name": "r²SCAN", "program": "dft", "known_error": "On alloys and other crystals with few anions or none in our tests, it missed measured formation enthalpies by 0.05 eV per atom and volumes by 1.5% on average. Its competing phases and elements may have used any of our builds. Put on one zero, their energies agreed within 0.13 meV per atom in nine of ten, but about one magnetic run in fifty ended in another state."}, "notes": ["A learned potential took the relaxation's first steps, and DFT finished it. No distortion of lower symmetry was looked for, except any that an order of spins or orbitals brings, so the crystal may be unstable against one.", "The hull is built from a list of measured and predicted phases of these elements, in the same method. Most of those were relaxed by a learned potential and then loosely by DFT, which in a few left the potential's cell as it was.", "In our tests the cohesive energies of 22 transition metals missed by 0.4 eV per atom on average, and a compound carries its elements' errors in proportion.", "The states at the Fermi level are averaged over about 0.1 eV.", "A label such as Ni1 counts that element's sites, in the structure's order.", "The formation energy is relative to bcc V, ferromagnetic fcc Ni and tetragonal In.", "Our list of phases has no other structure of this formula, so none was compared."], "values": {"formation_energy_eV_per_atom": -0.093, "energy_above_hull_meV_per_atom": 99, "cohesive_energy_eV_per_atom": 4.43, "band_gap_eV": 0.0, "states_at_fermi_level_per_eV_per_atom": 0.34, "unenhanced_sommerfeld_coefficient_mJ_per_K2_per_mol_of_atoms": 0.8, "density_g_per_cm3": 8.42, "volume_Å3_per_atom": 12.94, "magnetic_order": "none", "dimensions_of_bonding": 3, "is_polar": false, "nearest_neighbours_Å": {"Ni–Ni": 2.44, "V–Ni": 2.44, "Ni–In": 2.64}, "neighbours": {"V": "12 Ni (8 at 2.44 and 4 at 2.49 Å) [cuboctahedron]", "Ni1": "8 Ni at 2.44 Å and 4 V at 2.49 Å [cuboctahedron]", "Ni2": "2 V at 2.44 Å, 6 Ni (2 at 2.44 and 4 at 2.49 Å) and 2 In at 2.64 Å", "In": "8 Ni at 2.64 Å"}, "shortest_distances_of_other_pairs_Å": {"V–V": 3.52, "In–In": 3.52}, "lowest_mixture_of_other_formulas": [{"formula": "VNi3", "space_group": "I4/mmm", "share_of_atoms": 0.571, "formation_energy_eV_per_atom": -0.223, "structure_is_from": "the Materials Project"}, {"formula": "NiIn", "space_group": "P6/mmm", "share_of_atoms": 0.286, "formation_energy_eV_per_atom": -0.222, "structure_is_from": "the Materials Project"}, {"formula": "Ni", "share_of_atoms": 0.143}], "energy_above_that_mixture_meV_per_atom": 99}, "structure": {"cell": {"a": 3.517, "c": 7.326}, "sites": [["V", "1a", 0, 0, 0], ["Ni", "1c", 0.5, 0.5, 0], ["Ni", "4i", 0, 0.5, 0.2308], ["In", "1d", 0.5, 0.5, 0.5]], "relaxed_in": "r²SCAN", "before_relaxation": {"source": "a calculated one from the Alexandria database", "space_group": "P4/mmm", "cell": {"a": 3.556, "c": 7.418}, "sites": [["V", "1a", 0, 0, 0], ["Ni", "1c", 0.5, 0.5, 0], ["Ni", "4i", 0, 0.5, 0.2311], ["In", "1d", 0.5, 0.5, 0.5]]}}, "notes_on_the_results": {"notes": ["No lower state came from starting with parallel or opposed spins. The first, coarse run had moments, which died in the relaxation."]}, "run_times": {"relaxation_and_ground_state": ["The learned potential PET-OMat, first guess at the structure, which DFT may not use (7 atoms): 10 s on 4 vCPUs (AMD EPYC).", "r²SCAN single point, 12 runs: from 5 s (7 atoms, 400 k-points, light settings) to 42 s (14 atoms, 192 k-points, spin-polarised, light settings) on 4 vCPUs, summing to 2.8 min.", "r²SCAN relaxation, 2 runs (7 atoms, 432 k-points, spin-polarised, 5 steps): 10 to 16 s each on 16 vCPUs.", "r²SCAN single point with band energies (7 atoms, 486 k-points, bands at 234 k-points): 15 s on 4 vCPUs (AMD EPYC).", "Together these used 20 vCPU-minutes."]}}